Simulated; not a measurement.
{"formula": "Ir2PtGe4", "space_group": "C2/m", "property": "plasma frequency and Fermi velocity", "method": {"name": "r²SCAN", "program": "The DFT code and BoltzTraP2 26.3.1", "known_error": "In our tests on 28 metals, its plasma frequencies missed the measured ones by 13% in the median and were mostly too high, most of all in the magnets Fe and FeSn, at 1.7 and 2.6 times the measured."}, "notes": ["BoltzTraP2 interpolated the bands from 437 irreducible k-points. The sums over the Fermi surface are at 300 K, without spin–orbit coupling. The plasma frequency is Drude's, unscreened. All electrons are taken to have one mean free path λ, which isn't calculated. Correlations that make electrons heavier are left out."], "values": {"plasma_frequency_eV": 3.89, "rms_fermi_velocity_1e5_m_per_s": 6.29, "resistivity_times_mean_free_path_1e-16_ohm_m2": 22.1, "lowest_plasma_frequency_eV": 2.55, "highest_plasma_frequency_eV": 5.43, "resistivity_times_mean_free_path_along_best_axis_1e-16_ohm_m2": 11.8, "resistivity_times_mean_free_path_along_worst_axis_1e-16_ohm_m2": 44.2}, "structure": {"cell": {"a": 12.136, "b": 3.653, "c": 6.195, "beta": 114.26}, "sites": [["Ir", "4i", 0.2546, 0, 0.3061], ["Pt", "2a", 0, 0, 0], ["Ge", "4i", 0.163, 0, 0.848], ["Ge", "4i", 0.4005, 0, 0.7042]], "relaxed_in": "r²SCAN", "starting_structure": "a calculated one from the Alexandria database"}, "ground_state": {"method": "r²SCAN", "program": "dft", "energy_above_hull_meV_per_atom": 56, "magnetic_order": "none"}, "notes_on_the_results": {"notes": ["The plasma frequency is 5.43 eV along b, 3.05 at 12° from the normal to the ab plane and 2.55 at 12° from a, with a root mean square of 3.89. On their own k-mesh, these sums have 0.26 states per eV and atom at the Fermi level.", "The resistivity times λ is 11.8 × 10⁻¹⁶ Ω m² along b, 34.8 normal to the ab plane and 44.2 along a, with a harmonic mean of 22.1."]}, "run_times": {"this_property": ["r²SCAN single point with band energies, 3 runs (7 atoms, 384 k-points): from 10 s (bands at 320 k-points) to 14 s (bands at 437 k-points) on 16 vCPUs, summing to 35 s.", "BoltzTraP2, band interpolation and Boltzmann transport, 2 runs (7 atoms, 3 bands): 4 s (176 irreducible k-points) and 5 s (437 irreducible k-points) on 4 vCPUs (Intel Xeon).", "Together these used 9.9 vCPU-minutes."]}}